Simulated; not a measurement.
{"formula": "Rh6Ga2B", "space_group": "Fm-3m", "property": "Bader charges", "method": {"name": "r²SCAN, with Bader's analysis of the density", "program": "our DFT code", "known_error": "In our tests on over 100 crystals, our DFT code's and VASP's mean charges of an element differed by 0.01 e in the median, and by about 0.3 e at most, in perchlorates, where our DFT code's match a calculation with all the electrons."}, "notes": ["A Bader charge is not an oxidation state: in a salt it's usually smaller, and in an alloy it also counts how the atoms share the space.", "Our own script averages the atoms' charges, and gives any maximum of the density on a bond between two like atoms of a non-metal or metalloid to those atoms.", "Electrons between the atoms, as in an electride, count as an atom's unless the density has a maximum there."], "structure": {"cell": {"a": 7.825}, "sites": [["Rh", "24e", 0.2579, 0, 0], ["Ga", "8c", 0.25, 0.25, 0.25], ["B", "4a", 0, 0, 0]], "relaxed_in": "r²SCAN", "starting_structure": "a calculated one from the Alexandria database"}, "values": {"mean_charges_e": {"Rh": -0.28, "Ga": 0.7, "B": 0.29}, "mean_basin_volumes_Å3": {"Rh": 15.2, "Ga": 11.7, "B": 5.1}}, "ground_state": {"method": "r²SCAN", "program": "our DFT code", "energy_above_hull_meV_per_atom": 49, "magnetic_order": "none"}, "run_times": {"this_property": ["Our DFT code, r²SCAN single point with Bader charges (9 atoms, 9×9×9 k-mesh): 19 s on 4 vCPUs (AMD EPYC)."]}}